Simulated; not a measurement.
{"formula": "Y4Sb3", "space_group": "I-43d", "property": "phonon spectrum", "method": {"name": "harmonic phonons by finite displacements in r²SCAN+rVV10", "program": "The DFT code for the forces and phonopy 4.13 for the interpolation, with our own scripts for the force constants and sums", "known_error": "In our tests on crystals that r²SCAN makes magnetic metals, the highest optical frequency at Γ, without any longitudinal shift, was typically 4% from the measured one and at worst 19% (12 crystals), but it gave a stable ferromagnet (hcp Co) a large imaginary mode in two programs."}, "notes": ["The force constants are from frozen waves at 3 distinct wavevectors, on a superlattice that is at least 15 Å across.", "The electrons are smeared by 0.15 eV, which weakens any anomaly that comes from the Fermi surface.", "The sums over the modes are given whether or not the crystal survives to each temperature, and leave out anharmonicity, thermal expansion, the electrons' part and the spins' part.", "The k-points can move a metal's low modes far: in our tests a denser mesh raised one by half in one metal, and made a large imaginary one real in another.", "The spectrum is that of this magnetic state, and weak moments that the real metal lacks could hide an instability.", "An instability that the Fermi surface causes between the calculated wavevectors could be missed, as could a weak one to a uniform strain.", "The Debye temperature is that of a Debye spectrum with the same mean frequency, and can lie far from the usual one, which rests on the sound waves.", "The dispersion's lines are in the reciprocal axes of the conventional cell, and run from Γ up to the wave that doubles the primitive cell. A point with * is interpolated, which is least sure for the lowest branches, and can make a real mode imaginary.", "The values leave out spin–orbit coupling."], "caution": "The crystal's structure or ground state is in some doubt; see the notes after the results.", "structure": {"cell": {"a": 9.19}, "sites": [["Y", "16c", 0.0724, 0.0724, 0.0724], ["Sb", "12a", 0.375, 0, 0.25]], "relaxed_in": "r²SCAN+rVV10", "starting_structure": "a calculated one from the Materials Project"}, "values": {"has_imaginary_modes": false, "highest_frequency_cm-1": 175, "optical_frequencies_at_gamma_cm-1": [66, 66, 66, 82, 82, 82, 84, 84, 84, 86, 89, 89, 106, 106, 106, 118, 125, 125, 125, 137, 137, 139, 139, 139, 145, 145, 154, 162, 162, 162, 165, 165, 165, 170, 170, 170, 171, 171, 171], "frequencies_at_zone_boundary_cm-1": {"N": [51, 51, 61, 61, 77, 77, 83, 83, 85, 85, 88, 88, 96, 96, 98, 98, 104, 104, 119, 119, 120, 120, 126, 126, 127, 127, 141, 141, 145, 145, 159, 159, 163, 163, 167, 167, 170, 170, 174, 174, 175, 175], "H": [65, 65, 66, 66, 66, 66, 69, 69, 69, 69, 69, 69, 104, 104, 104, 104, 104, 104, 133, 133, 133, 133, 133, 133, 139, 139, 139, 139, 139, 139, 162, 162, 162, 162, 168, 168, 168, 168, 168, 168, 170, 170]}, "dispersion_cm-1": {"(ζ, 0, 0)": {"ζ = 0": [0, 0, 0, 66, 66, 66, 82, 82, 82, 84, 84, 84, 86, 89, 89, 106, 106, 106, 118, 125, 125, 125, 137, 137, 139, 139, 139, 145, 145, 154, 162, 162, 162, 165, 165, 165, 170, 170, 170, 171, 171, 171], "ζ = 1/2*": [39, 39, 66, 66, 73, 74, 78, 79, 79, 79, 82, 87, 87, 94, 101, 102, 102, 103, 117, 123, 123, 123, 128, 132, 140, 140, 141, 141, 147, 150, 157, 157, 163, 163, 164, 169, 169, 169, 171, 173, 174, 174], "ζ = 1": [65, 65, 66, 66, 66, 66, 69, 69, 69, 69, 69, 69, 104, 104, 104, 104, 104, 104, 133, 133, 133, 133, 133, 133, 139, 139, 139, 139, 139, 139, 162, 162, 162, 162, 168, 168, 168, 168, 168, 168, 170, 170]}, "(ζ, ζ, 0)": {"ζ = 0": [0, 0, 0, 66, 66, 66, 82, 82, 82, 84, 84, 84, 86, 89, 89, 106, 106, 106, 118, 125, 125, 125, 137, 137, 139, 139, 139, 145, 145, 154, 162, 162, 162, 165, 165, 165, 170, 170, 170, 171, 171, 171], "ζ = 1/4*": [28, 35, 53, 65, 65, 73, 78, 82, 83, 84, 86, 87, 92, 94, 96, 98, 103, 104, 120, 121, 122, 125, 130, 130, 136, 138, 141, 142, 146, 149, 159, 159, 162, 163, 167, 167, 167, 170, 173, 173, 174, 174], "ζ = 1/2": [51, 51, 61, 61, 77, 77, 83, 83, 85, 85, 88, 88, 96, 96, 98, 98, 104, 104, 119, 119, 120, 120, 126, 126, 127, 127, 141, 141, 145, 145, 159, 159, 163, 163, 167, 167, 170, 170, 174, 174, 175, 175]}, "(ζ, ζ, ζ)": {"ζ = 0": [0, 0, 0, 66, 66, 66, 82, 82, 82, 84, 84, 84, 86, 89, 89, 106, 106, 106, 118, 125, 125, 125, 137, 137, 139, 139, 139, 145, 145, 154, 162, 162, 162, 165, 165, 165, 170, 170, 170, 171, 171, 171], "ζ = 1/2*": [55, 55, 72, 72, 80, 80, 80, 80, 89, 89, 89, 89, 91, 91, 109, 109, 109, 109, 122, 122, 122, 122, 122, 122, 124, 124, 129, 129, 129, 129, 163, 163, 163, 163, 171, 171, 173, 173, 173, 173, 174, 174], "ζ = 1": [65, 65, 66, 66, 66, 66, 69, 69, 69, 69, 69, 69, 104, 104, 104, 104, 104, 104, 133, 133, 133, 133, 133, 133, 139, 139, 139, 139, 139, 139, 162, 162, 162, 162, 168, 168, 168, 168, 168, 168, 170, 170]}}, "density_of_states": {"bin_width_cm-1": 10, "percent_of_modes": [0, 0, 0, 1, 1, 3, 5, 7, 11, 7, 7, 3, 12, 8, 6, 3, 14, 12]}, "mean_frequency_cm-1": 120, "mean_frequency_by_element_cm-1": {"Y": 124, "Sb": 115}, "debye_temperature_of_the_mean_frequency_K": 230, "widest_gap_cm-1": 7, "branch_groups": [{"branches": 18, "range_cm-1": [0, 110], "kinetic_energy_percent": {"Sb": 57, "Y": 43}}, {"branches": 24, "range_cm-1": [117, 175], "kinetic_energy_percent": {"Y": 68, "Sb": 32}}], "zero_point_energy_meV_per_atom": 22.3, "vibrational_free_energy_meV_per_atom": {"50 K": 22, "100 K": 16, "200 K": -9, "298 K": -46, "600 K": -202, "1000 K": -470}, "vibrational_entropy_J_per_K_mol_atoms": {"50 K": 5.3, "100 K": 16.0, "200 K": 31.0, "298 K": 40.5, "600 K": 57.7, "1000 K": 70.3}, "isochoric_heat_capacity_J_per_K_mol_atoms": {"50 K": 10.7, "100 K": 19.3, "200 K": 23.3, "298 K": 24.2, "600 K": 24.8, "1000 K": 24.9}, "isochoric_specific_heat_at_298_K_J_per_g_K": 0.235, "mean_on_site_force_constant_N_per_m": {"Y": 88, "Sb": 106}, "rms_displacement_along_one_axis_at_298_K_Å": {"Y": 0.092, "Sb": 0.088}, "rms_displacement_along_one_axis_at_0_K_Å": {"Y": 0.042, "Sb": 0.038}}, "ground_state": {"method": "r²SCAN+rVV10", "program": "dft", "energy_above_hull_meV_per_atom": 34, "magnetic_order": "ferromagnetic"}, "notes_on_the_results": {"notes": ["The zone's boundary is listed only where a wave doubles the cell. The softest mode there has 50% of its kinetic energy on Sb and 50% on Y, and moves the atoms mostly across the wavevector.", "The forces are those of its calculated ferromagnetic order at 0 K.", "The remaining notes are on the crystal's structure and ground state.", "DFT often gives a metal weak moments that the real one lacks, so this one's may not be real."]}, "run_times": {"this_property": ["r²SCAN+rVV10 single point, 18 runs (spin-polarised): from 28 s (14 atoms, 256 k-points) to 15 min (28 atoms, 128 k-points) on 16 vCPUs, summing to 1.7 h.", "phonopy, phonon spectrum and thermal properties from given force constants (14 atoms): 2 s on 4 vCPUs (AMD EPYC).", "phonopy, phonon density of states from given force constants (14 atoms): 1 s on 4 vCPUs (AMD EPYC).", "phonopy, phonon dispersion from given force constants (14 atoms): 2 s on 4 vCPUs (AMD EPYC).", "Together these used 27 vCPU-hours."]}}